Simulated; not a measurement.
{"formula": "Sc2MgN", "space_group": "Cmcm", "property": "plasma frequency and Fermi velocity", "method": {"name": "r²SCAN", "program": "The DFT code and BoltzTraP2 26.3.1", "known_error": "In our tests on 28 metals, its plasma frequencies missed the measured ones by 13% in the median and were mostly too high, most of all in the magnets Fe and FeSn, at 1.7 and 2.6 times the measured."}, "notes": ["BoltzTraP2 interpolated the bands from 704 irreducible k-points. The sums over the Fermi surface are at 300 K, without spin–orbit coupling. The plasma frequency is Drude's, unscreened. All electrons are taken to have one mean free path λ, which isn't calculated. Correlations that make electrons heavier are left out.", "These are the figures of the magnetic order that is given, and can change much with that order."], "caution": "The crystal's structure or ground state is in some doubt; see the notes after the results.", "values": {"plasma_frequency_eV": 2.99, "rms_fermi_velocity_1e5_m_per_s": 3.1, "resistivity_times_mean_free_path_1e-16_ohm_m2": 19.0, "lowest_plasma_frequency_eV": 1.48, "highest_plasma_frequency_eV": 3.82, "resistivity_times_mean_free_path_along_best_axis_1e-16_ohm_m2": 12.3, "resistivity_times_mean_free_path_along_worst_axis_1e-16_ohm_m2": 58.5, "spin_polarisation_of_current_percent": 2}, "structure": {"cell": {"a": 3.203, "b": 18.86, "c": 4.596}, "sites": [["Sc", "4c", 0, 0.125, 0.25], ["Sc", "4c", 0, 0.2862, 0.25], ["Mg", "4c", 0, 0.4569, 0.25], ["N", "4c", 0, 0.7051, 0.25]], "relaxed_in": "r²SCAN", "starting_structure": "a calculated one from the Alexandria database"}, "ground_state": {"method": "r²SCAN", "program": "dft", "energy_above_hull_meV_per_atom": 59, "magnetic_order": "ferromagnetic", "kind_of_order_is_decided_in_this_method": false}, "notes_on_the_results": {"notes": ["The plasma frequency is 3.82 eV along a, 3.17 along c and 1.48 along b, with a root mean square of 2.99.", "The resistivity times λ is 12.3 × 10⁻¹⁶ Ω m² along a, 16.7 along c and 58.5 along b, with a harmonic mean of 19.0.", "The mean plasma frequency is 2.14 eV for the majority spin and 2.09 eV for the minority spin, which add in squares. In these sums the two spins have 0.37 and 0.25 states per eV and atom, with root-mean-square velocities of 2.87 and 3.41 × 10⁵ m/s. With one relaxation time, the current's spin polarisation is 2%, in favour of the majority spin.", "The remaining notes are on the crystal's structure and ground state.", "The magnetic order is undecided, since the lowest states are too close to rank with confidence. DFT often gives a metal weak moments that the real one lacks, so this one's may not be real."]}, "run_times": {"this_property": ["r²SCAN single point with band energies, 5 runs (8 atoms, 640 k-points, spin-polarised): from 19 s (bands at 108 k-points) to 44 s (bands at 265 k-points) on 16 vCPUs (AMD EPYC), summing to 2.4 min.", "BoltzTraP2, band interpolation and Boltzmann transport, 3 runs (8 atoms, 11 bands): from 6 s (108 irreducible k-points) to 8 s (704 irreducible k-points) on 4 vCPUs (AMD EPYC), summing to 20 s.", "Together these used 40 vCPU-minutes."]}}